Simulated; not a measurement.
{"formula": "YPd2Ga4", "space_group": "Pnma", "property": "orbital make-up of the electronic states", "method": {"name": "r²SCAN, with Löwdin's projections of the states", "program": "our DFT code", "known_error": "In our tests on 61 crystals, our DFT code and VASP agreed within 0.05 eV on a centre and 1 point on a share nine times in ten, but another choice of orbitals often changes a share by 10 to 60% of itself, and typically moves a centre by 0.1 eV, or by 0.3 for an early metal's d and 0.7 for a metal's p."}, "notes": ["Our DFT code projects the states on free atoms' orbitals, made orthogonal by Löwdin's method, and our own script averages over energy, so counts and shares are approximate.", "A shell's centre is the mean energy of the middle 80% of its filled states, over all its element's atoms, and its marks are the means around their 10% and 90% points. Its count includes its share of the bonds, so a formally empty shell has one too.", "Energies are from the Fermi level, and states are counted down to −12 eV, or −17 for Y 4d, Ga 4s and Ga 4p. A shell may have gaps between its marks, so its centre is a mean and needn't be a level. Weight in a distant band can pull a mark far out, and the centre too.", "Densities of states are of both spins, and are converged to about 5%, except beside narrow peaks and in dips. Those at the Fermi level are averaged over about 0.1 eV, so beside a steep edge they take in its tail.", "The rest of the states lies in shells that aren't named, such as most elements' outer s, or in no orbital, as between the atoms. Most metals' empty p shells aren't projected on, so their neighbours' counts and shares take in part of that weight.", "The d shell of Y is wide enough to take in part of the neighbours' states, so its weight in the filled states and at the Fermi level can be too high."], "structure": {"cell": {"a": 17.18, "b": 4.321, "c": 6.522}, "sites": [["Y", "4c", 0.1406, 0.25, 0.0069], ["Pd", "4c", 0.2158, 0.25, 0.5209], ["Pd", "4c", 0.4654, 0.25, 0.7444], ["Ga", "4c", 0.07, 0.25, 0.4802], ["Ga", "4c", 0.31, 0.25, 0.2192], ["Ga", "4c", 0.3162, 0.25, 0.8147], ["Ga", "4c", 0.4624, 0.25, 0.3373]], "relaxed_in": "r²SCAN", "starting_structure": "a calculated one from the Alexandria database"}, "values": {"filled_shells": {"Y 4d": {"electrons_per_atom": 2.2, "centre_eV": -2.65, "lower_mark_eV": -7.1, "upper_mark_eV": -0.4}, "Pd 4d": {"electrons_per_atom": 9.2, "centre_eV": -3.81, "lower_mark_eV": -5.4, "upper_mark_eV": -2.3}, "Ga 4s": {"electrons_per_atom": 1.1, "centre_eV": -6.61, "lower_mark_eV": -9.3, "upper_mark_eV": -1.8}, "Ga 4p": {"electrons_per_atom": 2.1, "centre_eV": -3.4, "lower_mark_eV": -7.8, "upper_mark_eV": -0.6}}, "states_at_the_fermi_level_per_eV_per_atom": 0.33, "mean_states_per_eV_per_atom_in_ranges_from_the_fermi_level": {"−1.5 to 0 eV": 0.43, "−0.3 to 0 eV": 0.36, "0 to 0.3 eV": 0.32, "0 to 1.5 eV": 0.28}, "shares_at_the_fermi_level_percent": {"Ga 4p": 47, "Y 4d": 22, "Pd 4d": 14, "Ga 4s": 11, "the rest": 5}, "states_at_the_fermi_level_per_eV_per_atom_of_its_element": {"Y 4d": 0.51, "Pd 4d": 0.17, "Ga 4s": 0.067, "Ga 4p": 0.28}}, "ground_state": {"method": "r²SCAN", "program": "our DFT code", "energy_above_hull_meV_per_atom": 11, "magnetic_order": "none"}, "notes_on_the_results": {"notes": ["Within 1.5 eV of the Fermi level the density of states, per eV and atom and averaged over about 0.1 eV, is highest (0.54) at −1.10 eV. Within 1.5 eV of the Fermi level it is lowest (0.21) at +1.45 eV."]}, "run_times": {"this_property": ["Our DFT code, r²SCAN single point with density of states (28 atoms, 144 k-points, 600-point k-mesh for the density of states): 3.8 min on 16 vCPUs (Intel Xeon)."]}}